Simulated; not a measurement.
{"formula": "Sc6CSe2", "space_group": "P2_1/c", "property": "magnetic ground state among collinear orders", "method": {"name": "r²SCAN", "program": "dft", "known_error": "On metals with no moment on V to Ni or in an f shell in our tests, it told rightly whether a magnet has a net moment or is an antiferromagnet in 4 of 7, gave moments to 7 of 18 that have no magnetic order, and made weak magnets' moments several times too large. Its competing phases and elements may have used any of our builds. Put on one zero, their energies agreed within 0.13 meV per atom in nine of ten, but about one magnetic run in fifty ended in another state."}, "notes": ["The moments are spins alone, and a site's is that within a sphere whose radius is about 0.4 of its atom's shortest bond.", "A label such as Sc3 counts that element's sites, in the structure's order.", "The polarisation is averaged over about 0.1 eV."], "caution": "Some of these results are doubtful; see the notes after them.", "values": {"magnetic_order": "ferromagnetic", "kind_of_order_is_decided_in_this_method": false, "net_moment_μB_per_formula_unit": 0.66, "magnetisation_T": 0.043, "site_moments_μB": {"Sc3": 0.09}, "spin_polarisation_at_fermi_level_percent": 5, "list_of_orders": [{"order": "parallel spins", "energy_meV_per_magnetic_atom": 0}, {"order": "no moments", "energy_meV_per_magnetic_atom": 0.3}]}, "structure": {"cell": {"a": 5.961, "b": 6.718, "c": 10.285, "beta": 120.85}, "sites": [["Sc", "4e", 0.0943, 0.0285, 0.2432], ["Sc", "4e", 0.1937, 0.6953, 0.0535], ["Sc", "4e", 0.3689, 0.1762, 0.0463], ["C", "2a", 0, 0, 0], ["Se", "4e", 0.3337, 0.1219, 0.7635]], "relaxed_in": "r²SCAN", "starting_structure": "a calculated one from the Alexandria database"}, "ground_state": {"method": "r²SCAN", "program": "dft", "energy_above_hull_meV_per_atom": 56}, "notes_on_the_results": {"notes": ["By their coarse meshes of k-points, the list's energies can be several meV off.", "The magnetic order is undecided, since the lowest states are too close to rank with confidence. One of them has no moments, and the values are for another. The pairs that Se bridges at over 140° are Sc–Se–Sc at 5.24 Å (142°). DFT often gives a metal weak moments that the real one lacks, so this one's may not be real.", "No state is clearly lower than this one, of those found from nine collinear starts. The list's distances and energies, per magnetic atom, are from rougher runs with fewer k-points, on the structure relaxed from parallel spins. With the full k-points, and relaxed only where that promised a gain, the best other state lies 0.5 meV per magnetic atom higher. Most of the moment lies outside the spheres of the atoms that count as magnetic, so these energies aren't couplings between those atoms' spins. One rougher run, whose opposed spins are slight within the atomic spheres, ended 0.5 meV per magnetic atom below parallel spins, and isn't counted among the other states. The atoms that count as magnetic here are 1/3 of the Sc."]}}